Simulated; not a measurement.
{"formula": "La4Ti3O12", "space_group": "R-3", "property": "band gap under pressure", "method": {"name": "r²SCAN, from cells of slightly less and more volume with the shape and atoms relaxed, at 0 K", "program": "dft", "known_error": "In our tests of r²SCAN on nine mostly stiff crystals without moments, the gap's dE/d ln V was on average 1.0 eV from the measured one and its dE/dP 7 meV per GPa, though a soft crystal's error per GPa can be many times that."}, "notes": ["The remaining notes are on the crystal's structure and ground state.", "In a wide-gap oxide of Ti, V, Nb, Ta, Mo or W, the gap in r²SCAN is typically 0 to 15% below the measured edge of absorption, by our tests."], "caution": "Some of these results are doubtful; see the notes after them.", "values": {"gap_slope_with_pressure_meV_per_GPa": -1.3, "gap_slope_with_log_volume_eV": 0.21, "least_direct_gap_slope_with_log_volume_eV": 0.21, "hydrostatic_bulk_modulus_GPa": 163}, "structure": {"cell": {"a": 5.562, "c": 26.213}, "sites": [["La", "6c", 0, 0, 0.134], ["La", "6c", 0, 0, 0.2877], ["Ti", "3a", 0, 0, 0], ["Ti", "6c", 0, 0, 0.4245], ["O", "18f", -0.0011, 0.4408, 0.2921], ["O", "18f", 0.0056, 0.5697, 0.8778]], "relaxed_in": "r²SCAN", "starting_structure": "a measured one from the Crystallography Open Database"}, "ground_state": {"method": "r²SCAN", "program": "dft", "energy_above_hull_meV_per_atom": 9, "band_gap_eV": 3.44, "magnetic_order": "none"}, "notes_on_the_results": {"notes": ["With 2% less and more volume (steps of 0.02 in ln V), and the shape and atoms relaxed, the pressure changes by +3.43 and −3.10 GPa, which is a bulk modulus of 163 GPa. Each 1% of volume changes a by 0.28% and c by 0.44%.", "The r²SCAN gap changes by −5 meV when squeezed and by +3 meV when stretched, so dE/d ln V is 0.21 eV and dE/dP is −1.3 meV per GPa.", "The gap stays direct, so the least direct gap has nearly the same slope.", "A slope of under 1 eV in the volume is within the method's error, so even its sign is unsure."]}, "run_times": {"this_property": ["r²SCAN relaxation in a fixed cell, 5 runs (19 atoms, 196 k-points): from 17 s (4 steps) to 38 s (6 steps) on 16 vCPUs (AMD EPYC), summing to 2.3 min.", "r²SCAN single point with band energies, 3 runs (19 atoms, 49 k-points, bands at 35 k-points): 19 to 21 s each on 4 vCPUs (AMD EPYC), summing to 61 s.", "Together these used 40 vCPU-minutes."]}}